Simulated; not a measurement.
{"formula": "Li2Cu(AsO4)(CO3)", "space_group": "P2_1/m", "property": "Bader charges", "method": {"name": "r²SCAN, with Bader's analysis of the density", "program": "our DFT code", "known_error": "In our tests on over 100 crystals, our DFT code's and VASP's mean charges of an element differed by 0.01 e in the median, and by about 0.3 e at most, in perchlorates, where our DFT code's match a calculation with all the electrons."}, "notes": ["Sites are numbered by element in the order of the structure's list, and are given only where an element's atoms differ by 0.05 e or more.", "A Bader charge is not an oxidation state: in a salt it's usually smaller, and in an alloy it also counts how the atoms share the space.", "Our own script averages the atoms' charges, and gives any maximum of the density on a bond between two like atoms of a non-metal or metalloid to those atoms.", "The remaining notes are on the crystal's structure and ground state.", "In our tests on oxides and fluorides of Cu or Ag that is beyond divalent, the gap in r²SCAN was typically 45 to 65% narrower than HSE06's, which may itself be too wide."], "structure": {"cell": {"a": 5.118, "b": 6.185, "c": 8.582, "beta": 90.68}, "sites": [["Li", "4f", 0.1856, 0.0225, 0.2892], ["Cu", "2e", 0.7584, 0.25, 0.1576], ["C", "2e", 0.6709, 0.25, 0.4612], ["As", "2e", 0.3146, 0.25, 0.9372], ["O", "2e", 0.2046, 0.25, 0.1185], ["O", "2e", 0.4436, 0.25, 0.4068], ["O", "2e", 0.6497, 0.25, 0.9508], ["O", "2e", 0.7373, 0.25, 0.6038], ["O", "2e", 0.8726, 0.25, 0.3636], ["O", "4f", 0.2126, 0.0451, 0.8209]], "relaxed_in": "r²SCAN", "starting_structure": "a calculated one from the Materials Project"}, "values": {"mean_charges_e": {"Li": 0.92, "Cu": 1.36, "C": 2.39, "As": 2.82, "O": -1.2}, "charges_of_unlike_sites_e": {"O1": -1.29, "O2": -1.32, "O3": -1.14, "O4": -1.31, "O5": -1.1, "O6": -1.13}, "mean_basin_volumes_Å3": {"Li": 3.5, "Cu": 8.6, "C": 3.3, "As": 7.6, "O": 15.6}}, "ground_state": {"method": "r²SCAN", "program": "our DFT code", "energy_above_hull_meV_per_atom": 61, "magnetic_order": "none"}, "run_times": {"this_property": ["Our DFT code, r²SCAN single point with Bader charges (24 atoms, 150 k-points): 26 s on 16 vCPUs (Intel Xeon)."]}}